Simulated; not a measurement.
{"fragment": "H2", "formula": "H2", "covered_by": "H*, 6 in the cell, or 5.2 a nm²", "face": "NiSi(111)", "about": "Part of a network of reactions for the thermal atomic layer deposition of NiSi on itself. The slab was cut from the crystal at rev-vdW-DF2's lattice (a = 5.156, b = 3.364, c = 5.600 Å), and is 8.2 Å thick, with its lowest 57% of atoms held and Ni and Si outermost. In rev-vdW-DF2 it had the lowest surface energy, by only 1 to 3%, of 39 endings of 9 low-index faces that aren't polar, each in its smallest cell, at chemical potentials midway between those of the film's equilibria with its two neighbouring solids. In rev-vdW-DF2's tests of this slab with Cl, CO and an adatom, a finer k-mesh than the energies' moved an energy of adsorption by up to 0.01 eV (0.8%), a wider cell (where the site was the same) by 0.009 eV (0.7%), and more held layers by 0.03 eV (2.3%), where the percentages are of those energies' mean size.", "method": "Plane-wave PAW DFT in our DFT code. rev-vdW-DF2 made the structures and vibrations, from starts that learned potentials proposed, and r²SCAN+rVV10, optB88-vdW and RPBE are single points on those structures. optB88-vdW is close kin to rev-vdW-DF2, so their agreement shows little. RPBE has no dispersion, so it binds large fragments too weakly, to the slab and to each other. A star marks what is adsorbed. Energies are electronic, with no zero-point energy unless they say so. PET-MAD ran with D3 dispersion. The slab is Ni42Si48, with its lowest 51 atoms held, in a cell of 1.16 nm² by 25 Å, with a dipole correction. Its k-mesh is 2×2 shifted for structures and 3×3 shifted for energies, which are extrapolated from a Gaussian smearing of 0.2 eV. Each energy had a search for lower electronic states. rev-vdW-DF2's also tested for a magnet, and the other methods have spin only where it found one. In a bond or a structure the slab's atoms are marked (s) and the layer's (l), and z is from the slab's highest atom under the layer alone. Atoms count as bonded within 1.22 times the sum of their covalent radii plus 0.1 Å, and hollows of different stacking aren't told apart. Wavenumbers are with the slab held still, so by the reduced mass the stretch of a bond to one of its atoms is too low, by up to about half where that atom is much the lighter. The layer is held still too, so the stretch of a heavy atom's bond to one of its light atoms can be several times too low. The layer's copies are spectators, and whatever the equation names is added to them. Every structure has that same count, which stay whole on the slab but are arranged anew, and its energy is taken against the layer alone, as its own search arranged it, which needn't be the lowest way. What is added can squeeze the spectators into the rest of a small cell, which can cost more than on a wide face at this coverage. Only a metal atom that is added, bare or in a complex, may bond to spectators, and not if one of its ligands is their like. Any other bond to one counts as another species, and so as another step. Whether such a layer would form, or last at a process's temperature, isn't tested here.", "the_layer_alone_in_rev-vdW-DF2": {"copies_by_their_bonds": {"H to 1 Si": 6}}, "known_errors": ["Against 9 binding energies of H, O and small molecules on Ru, Rh and Ir, derived from measurements, the mean absolute error was 0.33 eV (29% of the mean size) in rev-vdW-DF2, 0.49 (43%) in r²SCAN+rVV10, 0.33 (29%) in optB88-vdW and 0.29 (25%) in RPBE. In rev-vdW-DF2, all of them were too strong. RPBE's error is mostly that of NH₃ and two alkanes, which it binds too weakly or not at all. In rev-vdW-DF2, 7 differences between them of over 0.2 eV (0.61 on average) were 25% off, and 100% had the right sign. So rev-vdW-DF2 missed our pass mark (0.2 eV and 25%, with differences under 50% off and 85% right in sign). Trends between faces are barely tested. No measured case had a halogen, a precursor or a large ligand, or was on Mo or a compound.", "That check is of clean faces. Among spectators only two values were checked, water's binding among O on Ru and CO's barrier to burning among O on Rh (with 0.44 of a layer, against the measured 0.5), and the mean absolute error was 0.18 eV (20% of the mean size) in rev-vdW-DF2, 0.33 (37%) in r²SCAN+rVV10, 0.18 (21%) in optB88-vdW and 0.27 (30%) in RPBE. These are too few for a pass.", "A lower arrangement may exist. A fragment that is no step's reactant has seldom had such a start.", "Of 161 random states and tops on covered faces, a search twice as long from another seed found one lower by over 0.1 eV for 29 (18%), by 1.12 eV at most, and only a higher one for 25. It found one for 1 of the 2 that had none.", "In 14 random cases with no spin in the narrower cells, VASP's r²SCAN+rVV10 gave the saddles' heights over their two ends within 0.008 eV of this program's on average (1.0% of their mean size), and 0.04 eV at worst."], "search": "The learned potential PET-MAD relaxed 56 starts, and then 48 changes to the lowest. The starts brought the free molecule down onto the layer or into a hole in it, or took its poses from the clean face, so a lower form may lie behind a barrier. Some were set aside, as it left the surface (4 starts). Another learned potential relaxed the lowest again. DFT relaxed 6 of the proposed structures.", "reaction": "H2(g) → H2*", "its_energy_eV": {"covered": {"rev-vdW-DF2": -0.08, "r²SCAN+rVV10": -0.19, "optB88-vdW": -0.02, "RPBE": 0.13, "range": "0.32 eV, 305% of their mean size (0.17 eV without RPBE)", "signs": "differ, but only by RPBE's"}, "clean": {"rev-vdW-DF2": -0.07, "r²SCAN+rVV10": -0.06, "optB88-vdW": -0.08, "RPBE": 0.02}}, "rise_from_the_clean_face_eV": {"rev-vdW-DF2": -0.01, "r²SCAN+rVV10": -0.14, "optB88-vdW": 0.06, "RPBE": 0.11, "range": "0.25 eV, of values near zero (0.20 eV without RPBE)", "signs": "differ"}, "entrance": "PET-MAD pressed the molecule through the layer onto the slab and lifted it off in several ways, and DFT relaxed only the highest point of the lowest one or two, with the height of its centre held and springs that keep its bonds from stretching far, which can raise it. A point whose layer then moved by over 0.8 Å is passed over, so the easiest way in may be lower. It lay 3.3 Å from the slab, and at -0.04 eV against the free molecule in rev-vdW-DF2. So no clear barrier over the gas was seen, but the potential may hide one further in.", "in_rev-vdW-DF2": {"bonded": "H to 1 Ni (×2)", "bonded_on_the_clean_face": "no bond to the slab", "bonds_to_the_slab_Å": {"H1–Ni(s)": [1.67], "H2–Ni(s)": [1.67]}, "own_bonds_Å": {"H1–H2": 0.83}, "bader_charge_e": 0.0, "bader_charges_e": {"H1": 0.0, "H2": 0.0}, "work_function_eV": {"the_layer_alone": 4.95, "with_it": 4.74}, "wavenumbers_cm-1": "268 405 481 796 1410 3104", "to_the_nearest_spectators_Å": ["H1–H(l) 2.45", "H1–H(l) 2.60", "H2–H(l) 3.97"], "structure_Å": "H1 0.00 0.00 1.47; H2 0.82 0.14 1.46; Ni(s) 0.40 0.09 -0.16; H(l) -2.33 -0.69 1.18; H(l) -0.67 2.52 1.46; H(l) 4.67 -0.84 1.45"}, "notes": ["H2* is bound differently on the clean face (no bond to the slab), so the two faces' values are of unlike states."], "run_times": ["a search for a fragment's layers with the learned potential PET-MAD (117 atoms): 1,780 s on 16 vCPUs (AMD EPYC).", "anneals by molecular dynamics, and relaxations with a learned potential, and not DFT (96 atoms): 112 s on one shared H100.", "relaxations with a learned potential, and not DFT, 2 runs (96 to 98 atoms): 1 to 2 s each on one shared H100.", "rev-vdW-DF2 relaxation of a slab in our DFT code, 11 runs (96 to 98 atoms): 49 to 624 s each on 16 vCPUs (AMD EPYC, Intel Xeon).", "rev-vdW-DF2 single point on a slab in our DFT code, with a search for lower electronic states, 6 runs (96 to 98 atoms): 26 to 577 s each on 16 vCPUs (AMD EPYC, Intel Xeon).", "a search for a fragment's poses with the learned potential PET-MAD (92 atoms): 109 s on 16 vCPUs (AMD EPYC).", "a search for a fragment's poses among spectators with the learned potential PET-MAD (98 atoms): 480 s on 16 vCPUs (Intel Xeon).", "r²SCAN+rVV10 single point on a slab in our DFT code, with a search for lower electronic states, 3 runs (96 to 98 atoms): 142 to 336 s each on 16 vCPUs (AMD EPYC, Intel Xeon).", "optB88-vdW single point on a slab in our DFT code, with a search for lower electronic states, 3 runs (96 to 98 atoms): 48 to 65 s each on 16 vCPUs (AMD EPYC, Intel Xeon).", "RPBE single point on a slab in our DFT code, with a search for lower electronic states, 3 runs (96 to 98 atoms): 39 to 50 s each on 16 vCPUs (AMD EPYC, Intel Xeon).", "rev-vdW-DF2 force constants of an adsorbate by finite differences in our DFT code (98 atoms): 324 s on 16 vCPUs (Intel Xeon).", "rev-vdW-DF2 relaxation with a molecule's height held in our DFT code, with the learned potential PET-MAD choosing the steps, 2 runs (98 atoms): 55 to 76 s each on 16 vCPUs (AMD EPYC)."]}